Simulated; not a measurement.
{"material": "amorphous Si₆₅B₂₆Al₉ oxide", "nominal_atomic_percent": {"Al": 3.19, "B": 9.2, "O": 64.6, "Si": 23.01}, "how_its_cells_were_made": "The learned potential PET-MAD-S 1.6 cooled 6 melts of about 99 atoms (starting temperature 4300 to 4500 K) at 120 K/ps, with its pressure corrected to DFT's, to 45% of their starting temperature, and then to 300 K in a few ps. VASP, in r²SCAN+rVV10 without spin, then relaxed each glass's atoms and volume at 0 K. Springs kept the hot anions from pairing. So fast a quench leaves more disorder than a real glass has, and the composition may really crystallise or unmix.", "caution": "Some of these results are doubtful; see the notes after them.", "cells": 5, "density": {"method": "The volume that VASP's r²SCAN+rVV10 gave after the learned potential's quench.", "known_error": "It was 4% from the measured density (root mean square) in 45 oxide glasses and dense films.", "g_per_cm3": 2.13}, "thermal_conductivity": {"method": "Calculated by the harmonic theory of Allen and Feldman, in r²SCAN+rVV10 without spin, by our plane-wave PAW DFT code. That relaxed each cell's atoms again at its volume, to 0.003 eV/Å, and found its force constants by perturbation theory, at 500 eV and Γ. They were interpolated to 4×4×4 wavevectors, with the long-ranged forces of the Born charges. A mode's diffusivity sums its couplings to the others by the heat flux, and we gave that sum's delta function a Gaussian's standard deviation of 1.5 to 1.7 meV, which is four spacings of the lower half of the modes. The modes have Bose–Einstein statistics, and the structure is frozen at every temperature. Anharmonicity, the long free paths of sound waves, any electrons' heat and a film's interfaces are left out.", "known_error": "It usually reads low, and it failed its check on films. For about 55 bulk oxide glasses at room temperature, it gave a median 0.8 of the measured value, and 0.65 to 1.1 for eight in ten. About a quarter of those were measured as diffusivities, which we multiplied by our own heat capacities. For 19 oxide and nitride films the median was 0.8 too, but that range was 0.5 to 1.6, and it predicted the changes between one laboratory's films no better than assuming none. In–Zn and In–Ga–Zn oxides read 0.45 to 0.75, and no oxide of Hf or Zr could be checked. Other temperatures are nearly unchecked, and the cold values can be much lower still, as Si₃N₄'s was at 100 K.", "numerical_tests": "In tests on three to fourteen oxide cells each, other k-points, a higher cutoff or HSE06 moved the value at 300 K by under 2%. Twice the atoms moved Al₂O₃'s by 2%, and SiO₂'s by −1 ± 8%. VASP's force constants, with our own sum, agreed within 3% in two cells.", "at_300_k_w_per_m_k": 0.781, "its_standard_error_over_the_cells": 0.02, "by_cell_at_300_k_w_per_m_k": {"1": 0.708, "2": 0.767, "3": 0.787, "4": 0.81, "5": 0.833}, "thermal_diffusivity_at_300_k_mm2_per_s": 0.476, "by_temperature_w_per_m_k": {"100 K": 0.384, "150 K": 0.535, "200 K": 0.642, "250 K": 0.721, "300 K": 0.781, "400 K": 0.864, "500 K": 0.918, "600 K": 0.953}}, "minimum_thermal_conductivity": {"method": "Cahill and Pohl's formula, for comparison, with the speeds of sound from Voigt's averages of VASP's r²SCAN+rVV10 elastic constants. For those a learned potential proposed how the ions follow a strain.", "known_error": "For about 75 oxides and nitrides, the value at 300 K was a median 1.0 times the measured one, and 0.7 to 1.6 for eight in ten. Such cells' Young's moduli average about a fifth under the measured ones, so the speeds are probably a tenth low.", "longitudinal_and_transverse_speeds_km_per_s": [5.54, 3.28], "at_300_k_w_per_m_k": 0.99, "at_high_temperature_w_per_m_k": 1.1}, "thermodynamics": {"method": "Our harmonic sums over the same r²SCAN+rVV10 modes of our DFT code, at constant volume.", "known_error": "They weren't checked against measurements. They leave out anharmonicity, expansion, the glass transition and the configurational entropy.", "heat_capacity_j_per_g_k": {"100 K": 0.279, "150 K": 0.431, "200 K": 0.562, "250 K": 0.673, "300 K": 0.769, "400 K": 0.918, "500 K": 1.02, "600 K": 1.1}, "vibrational_entropy_at_300_k_j_per_k_and_mole_of_atoms": 14.0, "zero_point_energy_mev_per_atom": 110.0}, "vibrations": {"method": "Our sums over the same harmonic r²SCAN+rVV10 modes and Allen–Feldman diffusivities of our DFT code, with the cells pooled. A participation ratio is 1 where all atoms share a mode's energy equally.", "known_error": "They weren't checked against measurements. In four cells of various glasses, VASP's wavenumbers agreed within about 5 cm⁻¹ (root mean square). So small a cell describes the lowest band poorly, and overstates a localised mode's participation ratio.", "columns": ["per cent of the modes", "their mean diffusivity in mm²/s", "per cent of the conductivity at 300 K", "their mean participation ratio at Γ", "per cent of the infrared intensity at Γ, by the Born charges of every cell"], "by_wavenumber_per_cm": {"0 to 100": [6.8, 0.773, 19.0, 0.44, 0.0], "100 to 200": [10.8, 0.671, 25.3, 0.46, 0.2], "200 to 300": [11.1, 0.563, 20.3, 0.46, 0.8], "300 to 400": [11.8, 0.441, 15.1, 0.46, 3.3], "400 to 500": [10.3, 0.335, 8.8, 0.43, 7.3], "500 to 600": [5.8, 0.249, 3.1, 0.34, 3.2], "600 to 700": [7.0, 0.257, 3.1, 0.26, 4.6], "700 to 800": [6.6, 0.296, 2.7, 0.31, 4.6], "800 to 900": [5.8, 0.143, 0.9, 0.2, 6.3], "900 to 1000": [3.8, 0.073, 0.2, 0.12, 7.2], "1000 to 1100": [6.2, 0.137, 0.5, 0.16, 21.9], "1100 to 1200": [6.7, 0.23, 0.7, 0.19, 17.5], "1200 to 1300": [2.4, 0.16, 0.1, 0.1, 5.9], "1300 to 1400": [2.2, 0.186, 0.1, 0.07, 8.1], "1400 to 1500": [1.7, 0.179, 0.1, 0.06, 5.6], "1500 to 1600": [0.7, 0.055, 0.0, 0.03, 2.7], "2000 to 2100": [0.1, 0.025, 0.0, 0.02, 0.8]}}, "dielectric_response": {"method": "Perturbation theory in r²SCAN+rVV10 by our DFT code, on a shifted 2×2×2 mesh, with the ions' part from the harmonic modes at Γ. One soft mode can dominate that part in a cell, so these are medians over every cell.", "known_error": "These weren't themselves checked against measurements. In 356 oxide cells both constants were a median 2% above those of a method in VASP, whose static constant erred by about 25% against measured oxides. That one was 1.6 to 1.8 times too high for five of nine films with much La or Zr, and only 0.4 to 0.6 of the four highest measured constants, those of Nb₂O₅, SrTa₂O₆, LaLuO₃ and a bismuth borate.", "electronic_dielectric_constant": 2.13, "static_dielectric_constant": 3.94, "mean_born_charges_e": {"Al": 2.64, "B": 2.16, "O": -1.58, "Si": 3.21}}, "notes_on_the_results": {"caution": ["In these cells, as last relaxed in r²SCAN+rVV10 by our DFT code, boron has only two neighbours within 2 Å at 2 of 46 sites. The learned potential's fast quench often leaves such atoms, which a real glass needn't have. In r²SCAN+rVV10, cells with them typically have a harmonic mode at 1,800 to 2,100 cm⁻¹, which cells without them lack."], "remarks": ["One melt gave no relaxation. The relaxation stalled."]}, "run_times": ["r²SCAN+rVV10 relaxation, perturbation theory with a field and Allen–Feldman sums in our DFT code, 5 runs (96 to 104 atoms): 345 to 680 s each on 16 vCPUs (AMD EPYC)."]}